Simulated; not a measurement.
{"formula": "Ti3TaMn8", "space_group": "P3m1", "property": "magnetic moments under pressure", "method": {"name": "r²SCAN, from cells of slightly less and more volume with the shape and atoms relaxed, at 0 K", "program": "dft", "known_error": "In our tests of r²SCAN on three strongly magnetic metals, the net moment's fall with pressure was within 12% of the measured one in two of them, but three times too small in YFe₂, and in 29 crystals whose d ln m/d ln V was 1 or more, another meta-GGA found no magnetic order in half, and typically differed by a factor of two in the rest."}, "notes": ["r²SCAN can give V, Cr or Mn moments that are too large, or that the real metal lacks, and may then make it far too soft. In one test, on ten metals in which a third or more of the atoms were of those elements and had at least 1 μB, three bulk moduli were 24 to 43% below the measured ones, and the rest within 18%.", "The values leave out spin–orbit coupling.", "The remaining notes are on the crystal's structure and ground state.", "A non-collinear magnetic order, of which none was calculated, may be lower.", "r²SCAN can give a metal moments that are too large, or that the real one lacks, and can choose the wrong order."], "caution": "The crystal's structure or ground state is in some doubt; see the notes after the results.", "values": {"log_moment_slope_with_log_volume": 1.96, "hydrostatic_bulk_modulus_GPa": 92.7}, "structure": {"cell": {"a": 4.985, "c": 7.923}, "sites": [["Ti", "1a", 0, 0, 0], ["Ti", "1a", 0, 0, 0.3601], ["Ti", "1b", "1/3", "2/3", 0.497], ["Ta", "1b", "1/3", "2/3", 0.8593], ["Mn", "1c", "2/3", "1/3", 0.4296], ["Mn", "1c", "2/3", "1/3", 0.9298], ["Mn", "3d", 0.4948, 0.5052, 0.1795], ["Mn", "3d", 0.8385, 0.1615, 0.6793]], "relaxed_in": "r²SCAN", "starting_structure": "a guess, made by putting other elements into another crystal's structure, and relaxing or resizing it with learned potentials"}, "ground_state": {"method": "r²SCAN", "program": "dft", "energy_above_hull_meV_per_atom": 0, "magnetic_order": "antiferromagnetic"}, "notes_on_the_results": {"notes": ["With 2% less and more volume (steps of 0.02 in ln V), and the shape and atoms relaxed, in the same magnetic order, the pressure changes by +1.90 and −1.80 GPa, which is a bulk modulus of 92.7 GPa. Each 1% of volume changes a by 0.34% and c by 0.31%.", "The integral of the spin density's size, which is 2.21 μB per atom, changes by −4.08% when squeezed and by +3.76% when stretched, so d ln m/d ln V is 1.96.", "The remaining notes are on the crystal's structure and ground state.", "In its magnetic order, a distortion strains the crystal by up to 1.5% and shifts atoms by up to 0.09 Å, which is averaged out in the structure that is given."]}, "run_times": {"this_property": ["r²SCAN relaxation in a fixed cell, 7 runs (24 atoms, 280 k-points, spin-polarised): from 2.7 min (1 step) to 8.9 min (5 steps) on 16 vCPUs (Intel Xeon), summing to 34 min."]}}